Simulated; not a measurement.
{"formula": "ScTi2Ru3", "space_group": "P4/mmm", "property": "orbital make-up of the electronic states", "method": {"name": "r²SCAN, with Löwdin's projections of the states", "program": "our DFT code", "known_error": "In our tests on 61 crystals, our DFT code and VASP agreed within 0.05 eV on a centre and 1 point on a share nine times in ten, but another choice of orbitals often changes a share by 10 to 60% of itself, and typically moves a centre by 0.1 eV, or by 0.3 for an early metal's d and 0.7 for a metal's p."}, "notes": ["Our DFT code projects the states on free atoms' orbitals, made orthogonal by Löwdin's method, and our own script averages over energy, so counts and shares are approximate.", "A shell's centre is the mean energy of the middle 80% of its filled states, over all its element's atoms, and its marks are the means around their 10% and 90% points. Its count includes its share of the bonds, so a formally empty shell has one too.", "Energies are from the Fermi level, and states are counted down to −12 eV, or −17 for Sc 3d and Ti 3d. A shell may have gaps between its marks, so its centre is a mean and needn't be a level. Weight in a distant band can pull a mark far out, and the centre too.", "Densities of states are of both spins, and are converged to about 5%, except beside narrow peaks and in dips. Those at the Fermi level are averaged over about 0.1 eV, so beside a steep edge they take in its tail.", "The rest of the states lies in shells that aren't named, such as most elements' outer s, or in no orbital, as between the atoms. Most metals' empty p shells aren't projected on, so their neighbours' counts and shares take in part of that weight.", "The d shell of Sc is wide enough to take in part of the neighbours' states, so its weight in the filled states and at the Fermi level can be too high."], "values": {"filled_shells": {"Sc 3d": {"electrons_per_atom": 1.8, "centre_eV": -2.0, "lower_mark_eV": -3.7, "upper_mark_eV": -0.5}, "Ti 3d": {"electrons_per_atom": 2.7, "centre_eV": -2.31, "lower_mark_eV": -4.0, "upper_mark_eV": -0.6}, "Ru 4d": {"electrons_per_atom": 7.4, "centre_eV": -2.35, "lower_mark_eV": -3.9, "upper_mark_eV": -0.9}}, "states_at_the_fermi_level_per_eV_per_atom": 0.31, "mean_states_per_eV_per_atom_in_ranges_from_the_fermi_level": {"−1.5 to 0 eV": 1.03, "−0.3 to 0 eV": 0.4, "0 to 0.3 eV": 0.27, "0 to 1.5 eV": 0.46}, "shares_at_the_fermi_level_percent": {"Ti 3d": 28, "Ru 4d": 24, "Sc 3d": 14, "the rest": 33}, "states_at_the_fermi_level_per_eV_per_atom_of_its_element": {"Sc 3d": 0.27, "Ti 3d": 0.26, "Ru 4d": 0.15}}, "structure": {"cell": {"a": 3.097, "c": 9.394}, "sites": [["Sc", "1a", 0, 0, 0], ["Ti", "2g", 0, 0, 0.3351], ["Ru", "1d", 0.5, 0.5, 0.5], ["Ru", "2h", 0.5, 0.5, 0.1807]], "relaxed_in": "r²SCAN", "starting_structure": "a calculated one from the Open Quantum Materials Database"}, "ground_state": {"method": "r²SCAN", "program": "our DFT code", "energy_above_hull_meV_per_atom": 0, "magnetic_order": "none"}, "notes_on_the_results": {"notes": ["Within 1.5 eV of the Fermi level the density of states, per eV and atom and averaged over about 0.1 eV, is highest (2.02) at the upper end of that range. Within 1.5 eV of the Fermi level it is lowest (0.19) at +0.50 eV."]}, "run_times": {"this_property": ["Our DFT code, r²SCAN single point with density of states (6 atoms, 484 k-points, 3,087-point k-mesh for the density of states): 33 s on 4 vCPUs (AMD EPYC)."]}}